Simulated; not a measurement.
{"formula": "CaMnBi2", "space_group": "P4/nmm", "property": "band gap", "method": {"name": "HSE06, without phonons or spin–orbit coupling", "program": "dft", "known_error": "In our tests HSE06 closed several narrow gaps, of up to 0.3 eV, and an optical one of 0.75 eV. A zero can also be false where the real crystal has a lower symmetry."}, "notes": ["The run keeps the crystal's symmetry, so it could miss a gap that needs orbitals or charges to order.", "The remaining notes are on the crystal's structure and ground state.", "r²SCAN+rVV10 can give a metal moments that are too large, or that the real one lacks, and can choose the wrong order."], "values": {"band_gap_eV": 0.0}, "measured": ["Measured: band gap 0 eV (a metal, no gap)."], "structure": {"origin_choice": 2, "cell": {"a": 4.472, "c": 11.052}, "sites": [["Ca", "2c", 0.25, 0.25, 0.2696], ["Mn", "2a", 0.75, 0.25, 0], ["Bi", "2b", 0.75, 0.25, 0.5], ["Bi", "2c", 0.25, 0.25, 0.8404]], "relaxed_in": "r²SCAN+rVV10", "starting_structure": "a measured one from the Crystallography Open Database"}, "ground_state": {"method": "r²SCAN+rVV10", "program": "dft", "energy_above_hull_meV_per_atom": 0, "band_gap_eV": 0.0, "band_gap_with_spin_orbit_eV": 0.0, "magnetic_order": "antiferromagnetic"}, "notes_on_the_results": {"notes": ["The valence and conduction bands overlap, by at least 0.19 eV.", "The remaining notes are on the crystal's structure and ground state.", "Spin–orbit coupling takes the ground state's density of states at the Fermi level from 0.23 to 0.31 per eV per atom."]}, "run_times": {"this_property": ["HSE06 single point with band energies (8 atoms, 72 k-points, bands at 9 k-points, spin-polarised): 4.7 min on 16 vCPUs (AMD EPYC).", "HSE06 single point (8 atoms, 72 k-points, spin-polarised): 1.7 min on 16 vCPUs (AMD EPYC).", "Together these used 1.7 vCPU-hours."]}}